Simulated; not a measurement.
{"film": "amorphous In–Ga–Zn oxide (In:Ga:Zn = 1:1:4)", "defect": "one H in an oxygen vacancy", "series": "Single H atoms in oxygen vacancies in amorphous In–Ga–Zn oxide (In:Ga:Zn = 1:1:4), from site to site", "method": "Plane-wave PAW DFT in our DFT code, at the one k-point (¼, ¼, ¼) and at the film's own fixed lattice. r²SCAN found the structures, with the middle of a smooth cutoff at 330 eV in the searches and then at 540 eV. HSE06, DD-PBE0 and HISS are single points at those structures, at 510 eV. DD-PBE0 has 1/ε∞ = 0.272 of exact exchange, by the film's calculated ε∞, and HISS is a double range-separated hybrid. An even number of electrons was relaxed without spin, and then tested for a lower magnetic state in r²SCAN, but in the hybrids only at saddles with a narrow gap. \"HSE06, relaxed\" is no single point, but has each structure converged again in HSE06. At each charge DFT relaxed starting structures about the site, and for a full shell that stayed there a learned potential proposed more. The lowest form at the site was taken, which needn't be the lowest in the cell. Where hops were searched, it then settled, step by step, into any lower minimum that it reaches with its electrons kept, either over less than 0.2 eV or, if that minimum is no hop away, by a way no higher than its lowest hop. Values are for the settled form unless they say otherwise. Only forms with the H on metal were searched, and a hydroxyl beside trapped electrons may lie lower. Further electrons count as the defect's if a metal within 4.2 Å of the H has a good share of them, so their trap may be a new bond beside it. Some starts at −1 moved metals or an O by 1 to 3 Å to make room for one, and how fast such a form arises is unknown. The learned potential followed up only the first round of those starts, and only where that gave a new or lower form. A formation energy has the Fermi level at the conduction edge, counts O from ½O₂ and H from ½H₂ at rest, and has Kumagai and Oba's correction for a charge's images. A level (q/q′) is the Fermi level at which those charges tie. Levels are counted from the same method's conduction edge in the perfect cell, with its atoms at rest, so a negative one is in the gap and a positive one in the band. That edge is at Γ, from a 2×2×2 mesh. Electrons that spread over more than a quarter of the atoms are the band's, and give no value. Atoms' shares and charges, lengths and harmonic wavenumbers are r²SCAN's. A free energy adds the ideal gas and three modes for each atom that comes or goes, and no other change in the film's vibrations or edges. To see whether the glass itself had relaxed, each full shell's form was undone, with any missing O put back in the best of up to 25 holes. A form one hop away wasn't, and may include such a gain. It's the end of one of the lowest few hops, and others may end lower. In, Ga and Zn count as bonded to O within 2.65, 2.35 and 2.5 Å, and to H within 2.45, 2.2 and 2.25. A bond to O is broken or made if it passes that by 0.15 Å on both sides. Coordinates are in Å from the O, the vacant site, the H or the middle of two H.", "film's_making": "The film is modelled by 6 cubic, periodic and stoichiometric cells of 156 atoms, with no surface and no hydrogen of their own. A learned potential cooled each from a melt, at 10 K/ps from 1,900 to 700 K, at no pressure. 2 more of this film's cells were dropped for beginning to crystallise. r²SCAN relaxed the cells to zero pressure, though a cube keeps a shear stress of about 1 GPa, and aged them: it put a vacancy (neutral, and +2) or a proton at each O, or a hydride beside each metal atom, relaxed, undid that and relaxed again, and kept any form that was over 0.04 eV lower with no O–O or metal–metal bond. A wider search can still find lower ones. A sputtered or ALD film isn't made so, and its structure may differ.", "known_errors": "At 34 sites r²SCAN's search was repeated with twice the effort and another seed. Of their 60 forms, 49 kept their energy within 0.05 eV. Seven came out lower, by up to 0.4 eV (about 30% of r²SCAN's gap), and four higher, by up to 0.75. Forms in five compositions were relaxed again in cells eight times as large, in r²SCAN at the lower cutoff and with no new search. Some bare vacancies then gave their electrons to the band, and fell by 0.4 to 1.5 eV (30% of r²SCAN's gap or more), so the small cell can hold forms that a film wouldn't. They were all three neutral ones whose filled level lay within 0.3 eV of the conduction edge, three of 13 from there to 0.7, and seven of nine at +1 within 0.6, but none of 13 deeper forms. With electrons kept at the defect, 39 levels moved by 0.05 eV (root mean square; 4% of that gap), and 81 formation energies by 0.06, but 20 others, in which more than five atoms move over 0.5 Å, by 0.18 (15%). At the same structures, 16 r²SCAN levels differed in VASP by 0.04 eV, and 40 formation energies by 0.07 (root mean squares; 3 and 5% of the gap). From each method's conduction edge, 29 levels lay on average 0.57 eV higher in r²SCAN than in the RPA with G₀W₀'s edge, and 0.40 higher in HSE06 (19 and 14% of G₀W₀'s gap). DD-PBE0's and HISS's differed from the RPA's by 2 and 5% of it (root mean squares), though their gaps are 17% wider. Those tests were made before starts that rearrange the film were added at −1. With about twice the starts, that form's energy then stayed within 0.05 eV at 11 of 16 sites, fell at two, by up to 0.7 eV (about half of r²SCAN's gap), and rose at three, by up to 0.5. In cells eight times as large, 20 forms with two electrons trapped beside one H were relaxed again too. Five of the nine whose filled level lay over r²SCAN's conduction edge or within 0.3 eV of it gave them to the band, but none of 11 deeper ones. With their electrons kept, their levels moved by 0.05 eV (root mean square; 3% of r²SCAN's gap). ", "lab_check": "We found no measured thermodynamic level or formation energy of this defect in an amorphous film, so those and their trends with composition are unchecked. In crystalline ZnO, r²SCAN makes H on an O site a shallow donor, as is observed. Five of hydrogen's harmonic wavenumbers in crystalline ZnO and In₂O₃ were 5.3% from measured ones in r²SCAN (root mean square, with the stretches' anharmonicity taken out), which just misses our bar of 5%. This defect's two were 8% low and 5% high. HSE06's gap of amorphous InGaZnO₄ is 21% under measured ones, and DD-PBE0's and HISS's are 8 to 9% over.", "cell": {"atoms": "In12 Ga12 Zn48 O84", "side_Å": 12.52, "film's_density_g/cm³": 5.7}, "site": "cell 4, site 130 (InZn2), an O that was chosen at random, apart from its cell's others", "that_O_in_the_perfect_film": {"its_metals_(and_how_many_O_each_has)": "Zn at 1.90 Å (4 O), Zn at 1.91 Å (4 O), In at 2.07 Å (6 O)", "Bader_charge_e": -1.29, "electron's_potential_energy_over_the_mean_at_O_eV": 0.56, "atoms_within_3.5_Å_xyz": "O 0.00 0.00 0.00; Zn -0.25 1.67 0.88; Zn 0.72 0.37 -1.73; In -0.15 -1.68 1.20; O 2.18 -1.64 1.23; Zn 1.96 0.08 2.32; O 1.30 1.90 2.02; O -0.68 2.04 -2.19; O 0.17 -1.09 -2.87; Ga -0.72 -2.36 -1.90; O -1.73 1.46 2.21; O -0.25 -3.17 -0.28; O 0.29 -0.68 3.13; O -2.22 -1.61 1.67; O 2.31 1.51 -1.83; O -2.43 -1.72 -1.62"}, "cell's_gap_eV": {"r²SCAN": 1.25, "HSE06": 2.41, "DD-PBE0": 3.32, "HISS": 3.31, "HSE06, relaxed": 2.46}, "calculated_static_permittivity_in_the_correction": 12.2, "charges": [{"charge": "+1", "starting_structures": "28", "hydrogen_is": "H on metal", "hydrogen": [{"nearest_O_Å": 2.813, "its_metals": "Zn at 1.75 Å (3 O), In at 1.93 Å (5 O)", "Bader_charge_e": -0.45}], "from_the_chosen_site_Å": 0.18, "film's_change": {"furthest_move": "Zn by 1.17 Å", "move_over_0.5_Å": "3 Zn", "bonds_broken": "3 Zn–O", "bonds_made": "3 Zn–O"}, "atoms_within_3.5_Å_xyz": "H 0.00 0.00 0.00; Zn 0.56 0.57 -1.55; In -0.23 -1.46 1.24; O 2.09 -1.43 1.23; O 0.11 -0.88 -2.76; O -0.32 -2.94 -0.25; Ga -0.81 -2.19 -1.89; Zn 1.91 0.27 2.31; O -0.77 2.11 -2.03; O 1.25 2.05 2.04; O -2.29 -1.41 1.68; O 0.20 -0.42 3.16; Zn -0.50 2.68 1.69; O 2.19 1.65 -1.68; O -2.51 -1.51 -1.60; O -2.00 1.62 2.22", "H's_wavenumbers_cm⁻¹": [1402, 730, 603], "formation_energy_eV": {"r²SCAN": 2.82, "HSE06": 2.89, "DD-PBE0": 3.29, "HISS": 3.4, "HSE06, relaxed": 2.91}, "of_which_the_images'_correction_in_r²SCAN_eV": 0.12, "a_lower_form_one_hop_away": {"hop": "from H on metal to a hydroxyl", "barrier_in_r²SCAN_eV": 1.23, "formation_energy_eV": {"r²SCAN": 2.39, "HSE06": 2.36, "DD-PBE0": 2.78, "HISS": 3.03, "HSE06, relaxed": 2.38}}, "to_add_for_a_free_energy_eV": {"for its O, against 0.2 bar of O₂": {"100 °C": -0.38}, "for its H, against 0.05 bar of H₂": {"100 °C": 0.28}, "note": "Those two gases can't be in equilibrium together. In H₂, water sets a far lower potential for O, which wasn't calculated."}}, {"charge": "0", "starting_structures": "10, of which 8 gave electrons to the conduction band and 1 trapped their charge elsewhere in the film", "hydrogen_is": "H on metal", "hydrogen": [{"nearest_O_Å": 2.704, "its_metals": "Zn at 1.73 Å (3 O), In at 1.94 Å (5 O)", "Bader_charge_e": -0.47}], "trapped_electrons": {"of_the_highest_filled_level": "In with 3 O has 36% (and gains 0.63 e)"}, "from_the_chosen_site_Å": 0.36, "film's_change": {"furthest_move": "In by 2.66 Å", "move_over_0.5_Å": "1 In, 7 Zn and 9 O", "bonds_broken": "4 In–O and 8 Zn–O", "bonds_made": "1 In–O and 8 Zn–O"}, "trapped_electrons'_Kohn–Sham_level_eV": {"r²SCAN": -0.47, "HSE06": -1.12, "DD-PBE0": -1.95, "HISS": -1.72, "HSE06, relaxed": -1.07}, "formation_energy_eV": {"r²SCAN": 5.78, "HSE06": 5.66, "DD-PBE0": 5.73, "HISS": 6.15, "HSE06, relaxed": 5.65}}, {"charge": "−1", "starting_structures": "77, of which 47 gave electrons to the conduction band, 5 trapped their charge elsewhere in the film and 4 went to another place or bonding", "hydrogen_is": "H on metal", "hydrogen": [{"nearest_O_Å": 2.569, "its_metals": "Zn at 1.60 Å (2 O), Zn at 1.71 Å (4 O)", "Bader_charge_e": -0.42}], "trapped_electrons": {"of_the_highest_filled_level": "In with 4 O has 23% (and gains 0.80 e), Zn with 3 O has 17% (and gains 0.35 e)", "closest_of_those_metals": "In–Zn at 2.70 Å, against 3.36 in the perfect film"}, "from_the_chosen_site_Å": 3.0, "film's_change": {"furthest_move": "Zn by 1.12 Å", "move_over_0.5_Å": "1 Zn and 1 In", "bonds_broken": "1 In–O and 1 Zn–O"}, "atoms_within_3.5_Å_xyz": "H 0.00 0.00 0.00; Zn -0.68 1.22 -0.78; Zn 1.29 0.05 1.12; O -0.15 -0.12 2.56; O 2.23 -1.53 0.33; O -2.15 0.42 -1.72; O 0.10 -1.41 -2.49; O 2.59 1.27 0.17; O 0.11 2.94 -0.66; O -2.53 -1.56 0.98; Zn -1.10 -2.87 0.87; Ga -3.01 -0.86 -0.69; In -2.44 0.30 2.10", "H's_wavenumbers_cm⁻¹": [1768, 916, 533], "trapped_electrons'_Kohn–Sham_level_eV": {"r²SCAN": -0.36, "HSE06": -1.02, "DD-PBE0": -1.84, "HISS": -1.53, "HSE06, relaxed": -1.07}, "formation_energy_eV": {"r²SCAN": 4.53, "HSE06": 4.17, "DD-PBE0": 3.83, "HISS": 4.28, "HSE06, relaxed": 4.14}, "of_which_the_images'_correction_in_r²SCAN_eV": 0.09, "to_add_for_a_free_energy_eV": {"for its O, against 0.2 bar of O₂": {"100 °C": -0.38}, "for its H, against 0.05 bar of H₂": {"100 °C": 0.31}, "note": "Those two gases can't be in equilibrium together. In H₂, water sets a far lower potential for O, which wasn't calculated."}}], "level_(+1/−1)_from_the_conduction_edge_eV": {"r²SCAN": 0.86, "HSE06": 0.64, "DD-PBE0": 0.27, "HISS": 0.44, "HSE06, relaxed": 0.61}, "that_level_with_the_lower_forms_one_hop_away_eV": {"r²SCAN": 1.07, "HSE06": 0.9, "DD-PBE0": 0.53, "HISS": 0.62, "HSE06, relaxed": 0.88}, "stable_charge_at_the_conduction_edge,_before_any_hop": {"r²SCAN": "+1", "HSE06": "+1", "DD-PBE0": "+1", "HISS": "+1", "HSE06, relaxed": "+1"}, "those_methods_agree_on_it": true, "notes": ["At charge 0, in r²SCAN, the highest filled level lies over the conduction edge or within 0.6 eV of it, so in a larger cell the band may take its electrons.", "At charge 0, the form given is a separate and much higher structure, and not the lowest charge's form with one electron fewer, so no level is taken from it.", "At charge −1, a start in which the vacancy or its H went to another place or bonding lay 0.2 eV lower in the search."], "note_on_the_runs": "A run of rough relaxations has up to four, with the time of all and the steps of the longest.", "run_times": ["rough r²SCAN relaxations of a search, in our DFT code, 14 runs (156 atoms): 51 to 304 s each on 8 vCPUs (AMD EPYC).", "relaxations with a learned potential, and not DFT, 2 runs (156 atoms): 5 to 8 s each on one shared H100.", "rough r²SCAN relaxations of a search, in our DFT code, 34 runs (156 atoms): 95 to 2,501 s each on 4 vCPUs (AMD EPYC, Intel Xeon).", "r²SCAN relaxation and single point, in our DFT code, 4 runs (156 atoms): 218 to 300 s each on 8 vCPUs (AMD EPYC).", "single points in HSE06, DD-PBE0, HISS, with the search for lower states, in our DFT code, 2 runs (156 atoms): 35 to 42 s each on one H200.", "HSE06 relaxation and single point, in our DFT code, 2 runs (156 atoms): 25 s each on one H200.", "r²SCAN force constants by finite differences, in our DFT code, 3 runs (156 atoms): 178 to 229 s each on 8 vCPUs (AMD EPYC).", "single points in HSE06, DD-PBE0, HISS, with the search for lower states, in our DFT code, 2 runs (156 atoms): 36 to 81 s each on one H100.", "HSE06 relaxation and single point, in our DFT code, 2 runs (156 atoms): 25 to 47 s each on one H100.", "the molecule O₂ in each method, in our DFT code (2 atoms): 50 s on one H200.", "the molecule H₂ in each method, in our DFT code (2 atoms): 51 s on one H200.", "rough r²SCAN relaxations of a search, in our DFT code (156 atoms): 9 s on one H200.", "r²SCAN relaxation and single point, in our DFT code (156 atoms): 16 s on one H200.", "single points in r²SCAN, HSE06, DD-PBE0, HISS, with the search for lower states, in our DFT code (156 atoms): 97 s on one H200.", "single points in HSE06, with the search for lower states, in our DFT code (156 atoms): 31 s on one H200."]}